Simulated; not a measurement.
{"formula": "BaCd2As2", "space_group": "P-3m1", "property": "point defect", "of": {"defect": "interstitial H"}, "method": {"name": "DD-RSH-CAM supercell at one k-point, with the atoms held where r²SCAN+rVV10 left them after a search in PBEsol, and corrected for its size", "program": "VASP 6.6.1, with our DFT code for the band gap and the permittivities, and pydefect 0.10.1 for the correction", "known_error": "Hydrogen's levels were 0.13 eV from measured ones on average in eight semiconductors."}, "notes": ["Charges from +1 to −1 were calculated, in a supercell of 50 atoms whose images lie 11.0 Å apart. There, at one mean-value k-point, away from Γ, VASP relaxed ten defect structures with PBEsol, and then, with r²SCAN+rVV10, the best at each charge that the defect held. A relaxation stops, often at its first step in the second functional, once it is predicted to gain under 4 meV more in the first or 8 meV in the second, and that gain is counted. One that runs out of steps may have up to 50 meV left. The size correction (after Kumagai and Oba) uses a static permittivity of 19 to 23 by axis.", "Only its likeliest places were calculated, so a lower one may have been missed. Only the nearest neighbours are listed, so longer bonds may be left out."], "caution": "The crystal's structure or ground state is in some doubt; see the notes after the results.", "structure": {"cell": {"a": 4.521, "c": 7.688}, "sites": [["Ba", "1a", 0, 0, 0], ["Cd", "2d", "1/3", "2/3", 0.3708], ["As", "2d", "1/3", "2/3", 0.7367]], "relaxed_in": "r²SCAN+rVV10", "starting_structure": "a calculated one from the Materials Project"}, "values": {"host_band_gap_eV": 1.04, "stable_charges": [1, -1], "transition_levels": [{"charges": "+1/-1", "above_valence_band_eV": 0.65, "below_conduction_band_eV": 0.38}]}, "ground_state": {"method": "r²SCAN+rVV10", "program": "our DFT code", "energy_above_hull_meV_per_atom": 0, "magnetic_order": "none"}, "notes_on_the_results": {"notes": ["VASP then ran DD-RSH-CAM on two of the defect's structures and on the perfect cell, with the atoms held. Those are the states that were stable in r²SCAN or might become so, and the hybrid hasn't tested any other charge. The valence-band top is the perfect cell's highest level, moved by r²SCAN's step from its k-point to the true top, and the gap of 1.0 eV is DD-RSH-CAM's by our DFT code. DD-RSH-CAM's share of exact exchange falls from 100% at short range to 8% at long range, which is the inverse of the crystal's electronic permittivity, and is half way between at 0.4 Å.", "As the Fermi level rises through the gap, the defect's charge goes from +1 to −1. (+1/−1) lies 0.65 eV above the valence-band top and 0.38 eV below the conduction-band bottom. It takes more than one electron at once (negative U), and there the charge 0 lies 0.38 eV higher by a hydrogen-like estimate.", "Counting from the valence-band top, the study from r²SCAN+rVV10's energies, in HSE06's gap of 1.0 eV, has (+1/−1) at 0.54 eV. That puts (+1/−1) 0.45 eV below HSE06's conduction-band bottom.", "At a charge of +1, it has 1 As at 1.57 Å. At a charge of −1, it has 1 Cd at 2.13 Å and 3 Ba at 2.51 to 2.54 Å.", "The remaining notes are on the crystal's structure and ground state.", "Learned potentials relaxed some other structures of this formula and put them higher, and DFT didn't calculate them, so one may still be lower.", "At its size, the gap in r²SCAN+rVV10 is typically 20 to 40% too narrow, by our tests, and can be under half the real one."]}, "run_times": {"this_property": ["Our DFT code, r²SCAN DFPT permittivity and Born charges with their ground state (5 atoms, 320 k-points, 845-point k-mesh for the density and further k-points of its own for the field's response): 3.6 min on 4 vCPUs (Intel Xeon Platinum 8259CL).", "Our DFT code, RPA@r²SCAN dielectric matrix at one q-point with its ground state (5 atoms, 4 k-points, 1,221 empty bands, 150 eV screening cutoff): 11 s on 16 vCPUs (Intel Xeon).", "Our DFT code, DD-RSH-CAM single point (5 atoms, 144 k-points): 42 s on 16 vCPUs (Intel Xeon).", "Our DFT code, DD-RSH-CAM's screened stand-in single point with band energies (5 atoms, 144 k-points, bands at 2 k-points): 62 s on 16 vCPUs (Intel Xeon).", "Our DFT code, r²SCAN single point, 2 runs (5 atoms): 4 s (75 k-points) and 6 s (320 k-points) on 4 vCPUs (AMD EPYC).", "Our DFT code, r²SCAN single point with band energies, 5 runs (5 atoms, 196 k-points): from 5 s (bands at 6 k-points) to 11 s (bands at 118 k-points) on 4 vCPUs (AMD EPYC), summing to 35 s.", "Our DFT code, HSE06 single point with band energies (5 atoms, 144 k-points, bands at 1 k-point): 22 s on 16 vCPUs (AMD EPYC).", "Our DFT code, r²SCAN single point with band energies (5 atoms, 196 k-points, bands at 4 k-points): 13 s on 4 vCPUs (Intel Xeon).", "Our DFT code, r²SCAN DFPT Γ-point phonons, permittivity and Born charges with their ground state (5 atoms, 320 k-points, 845-point k-mesh for the density and further k-points of its own for the field's response): 42 s on 16 vCPUs (AMD EPYC).", "pydefect, finite-size charge corrections, 12 runs: 1 to 3 s each on 4 vCPUs, summing to 28 s.", "Its runs, timed or not, include those on the perfect crystal, and the semilocal search for the defect's structures."]}}